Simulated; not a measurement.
{"formula": "CaGe2NbO7", "space_group": "C2", "property": "a calculation that gave no result", "of": {"calculation": "magnetocrystalline anisotropy", "settings": {"functional": "r2SCAN", "self-consistent": false}}, "method": {"name": "magnetocrystalline anisotropy, for the crystal as relaxed in r²SCAN", "program": "dft"}, "notes": ["The remaining notes are on the crystal's structure and ground state.", "r²SCAN can choose the wrong magnetic order, or give one to a crystal that really has none."], "caution": "The crystal's structure or ground state is in some doubt; see the notes after the results.", "structure": {"cell": {"a": 6.924, "b": 8.741, "c": 4.84, "beta": 100.25}, "sites": [["Ca", "2a", 0, 0, 0], ["Ge", "4c", 0.2214, 0.2833, 0.4213], ["Nb", "2a", 0, 0.6082, 0], ["O", "2b", 0, 0.2068, 0.5], ["O", "4c", 0.1113, 0.7926, 0.2665], ["O", "4c", 0.1919, 0.4535, 0.2333], ["O", "4c", 0.2234, 0.6332, 0.7972]], "relaxed_in": "r²SCAN", "starting_structure": "a calculated one from the Alexandria database"}, "ground_state": {"method": "r²SCAN", "program": "dft", "energy_above_hull_meV_per_atom": 105, "magnetic_order": "ferromagnetic"}, "notes_on_the_results": {"notes": ["The anisotropy is not settled, since second variation couldn't be solved, and self-consistent runs alone aren't made for an order of so low a symmetry. The finest k-mesh has 135 points, with a smearing of 0.05 eV.", "The remaining notes are on the crystal's structure and ground state.", "Without a U, the gap in r²SCAN of a compound with moments on an open d shell can be several times too narrow."]}, "run_times": {"this_calculation": ["r²SCAN single point with force-theorem magnetic anisotropy, stopped by an error (11 atoms, 135 k-points, spin-polarised): 36 s on 16 vCPUs (AMD EPYC).", "r²SCAN single point (11 atoms, 135 k-points, spin-polarised): 45 s on 4 vCPUs (AMD EPYC).", "pymatgen, Ewald sums of magnetic dipoles: 2 s on 4 vCPUs (AMD EPYC).", "Together these used 13 vCPU-minutes."]}}